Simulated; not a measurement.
{"formula": "NiRh4ZnGa2", "space_group": "P4/mmm", "property": "electric field gradients and quadrupole couplings", "method": {"name": "r²SCAN", "program": "our DFT code", "known_error": "In our tests on 74 crystals, none a known magnet or with a U, 83 quadrupole couplings lay typically 10% from the measured ones, but small ones can be far off, and in four salts with nearly degenerate d orbitals Fe's Mössbauer splittings were mostly 1.6 to 3 times too large."}, "notes": ["The gradients are for atoms at rest. Vzz is the tensor's principal value of largest size. A coupling is the size of eQVzz/h, for the isotope's tabulated quadrupole moment Q (Stone, IAEA, INDC(NDS)-0833, 2021). A site's number counts its element's sites in the structure's order.", "The gradient at Ni is less sure than the known error says. In our repeats of gradients over 0.3 × 10²¹ V/m² that passed our other checks, our DFT code's and VASP's sizes differed by over a quarter at 17 of 48 sites of Ni and 12 of 44 of Ir, against 4% of all others.", "The gradients are those of the magnetic state, whose order, uneven filling of the orbitals or slight distortion can give a site a gradient or an asymmetry that the structure's symmetry forbids. Where it makes a site's atoms differ, the largest is given. An NQR line leaves out the hyperfine field of that order, which would split it.", "The remaining notes are on the crystal's structure and ground state.", "r²SCAN can give a metal moments that are too large, or that the real one lacks, and can choose the wrong order."], "caution": "Some of these results are doubtful; see the notes after them.", "values": {"sites": {"Ni": {"Vzz_1e21_V_per_m2": 1.57, "asymmetry": 0.0, "isotope": "61Ni", "quadrupole_coupling_size_MHz": 6.15, "highest_NQR_line_MHz": 3.07}, "Rh": {"Vzz_1e21_V_per_m2": 1.46, "asymmetry": 0.49}, "Zn": {"Vzz_1e21_V_per_m2": -0.1, "asymmetry": 0.0, "isotope": "67Zn", "quadrupole_coupling_size_MHz": 0.287, "highest_NQR_line_MHz": 0.086}, "Ga1": {"Vzz_1e21_V_per_m2": -0.58, "asymmetry": 0.0, "Vzz_axis": "along c", "isotope": "69Ga", "quadrupole_coupling_size_MHz": 2.38, "highest_NQR_line_MHz": 1.19}, "Ga2": {"Vzz_1e21_V_per_m2": 0.6, "asymmetry": 0.0, "Vzz_axis": "along c", "isotope": "69Ga", "quadrupole_coupling_size_MHz": 2.47, "highest_NQR_line_MHz": 1.23}}}, "structure": {"cell": {"a": 4.207, "c": 5.949}, "sites": [["Ni", "1a", 0, 0, 0], ["Rh", "4i", 0, 0.5, 0.2466], ["Zn", "1d", 0.5, 0.5, 0.5], ["Ga", "1b", 0, 0, 0.5], ["Ga", "1c", 0.5, 0.5, 0]], "relaxed_in": "r²SCAN", "starting_structure": "a calculated one from the Open Quantum Materials Database"}, "ground_state": {"method": "r²SCAN", "program": "our DFT code", "energy_above_hull_meV_per_atom": 2, "magnetic_order": "ferromagnetic"}, "notes_on_the_results": {"notes": ["By Löwdin's projections, Ga1's p orbital along the axis of Vzz holds 0.82 electrons, and the two across it 0.84 each on average; Ga2's p orbital along the axis of Vzz holds 0.82 electrons, and the two across it 0.80 each on average. These counts move charge from anions to cations, so they compare only between sites with like neighbours, and to about 0.03 electron. In our tests an imbalance of under 0.2 electron followed the gradient poorly.", "At Ni, Rh and Zn, a coarser mesh of k-points may change the gradient by up to a quarter, or by 0.04 × 10²¹ V/m² where it is small."]}, "run_times": {"this_property": ["Our DFT code, r²SCAN single point with electric field gradients, 2 runs (8 atoms, spin-polarised): 35 s (1,694 k-points) and 57 s (3,600 k-points) on 16 vCPUs (AMD EPYC).", "Our DFT code, r²SCAN single point (8 atoms, 810 k-points, spin-polarised): 64 s on 4 vCPUs (AMD EPYC).", "Together these used 29 vCPU-minutes."]}}